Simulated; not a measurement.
{"formula": "HfB2", "space_group": "P6/mmm", "property": "relaxed structure and ground state", "method": {"name": "r²SCAN+rVV10", "program": "dft", "spin_orbit_shift_from": {"band gap": "r²SCAN+rVV10+SOC", "formation energy": "r²SCAN+rVV10+SOC"}, "in_general": "The crystal is relaxed with density functional theory in a plane-wave PAW code, using r²SCAN+rVV10, with spin. That is r²SCAN, a meta-GGA functional, with the nonlocal rVV10 term for dispersion forces. DFT starts from a learned potential's guess (PET-MAD or PET-OMat) where that lies near the starting structure, and from the starting structure too where the guess goes far. A few collinear magnetic orders are tried wherever a moment survives, and the relaxation keeps the starting symmetry unless such an order lowers it. All this is at 0 K, for perfectly ordered crystals, without zero-point energy, spin–orbit coupling or a Hubbard U.", "caveats": ["In tests, the formation energies of hafnium's oxides and nitrides differed by up to 0.07 eV per atom between programs that used the same functional."]}, "values": {"volume_Å3_per_atom": 9.83, "density_g_per_cm3": 11.27, "formation_energy_eV_per_atom": -1.095, "cohesive_energy_eV_per_atom": 7.53, "band_gap_eV": 0.0, "formation_energy_with_spin_orbit_eV_per_atom": -1.095, "band_gap_with_spin_orbit_eV": 0.0, "magnetic_order": "none"}, "structure": {"cell": {"a": 3.132, "c": 3.471}, "sites": [["Hf", "1a", 0, 0, 0], ["B", "2d", "1/3", "2/3", 0.5]], "relaxed_in": "r²SCAN+rVV10", "starting_structure": "a measured one from the Crystallography Open Database", "before_relaxation": {"space_group": "P6/mmm", "cell": {"a": 3.14, "c": 3.48}, "sites": [["Hf", "1a", 0, 0, 0], ["B", "2d", "1/3", "2/3", 0.5]]}}, "measured": ["Measured at an unlisted temperature: a = 3.140 Å and c = 3.480 Å (Holleck, Journal of Nuclear Materials, 1967; COD 1510711). The relaxed volume is 0.8% smaller."], "notes_on_the_results": {"notes": ["Relaxed HfB₂: space group P6/mmm, 3 atoms in the primitive cell, 9.83 Å³ per atom, 11.27 g/cm³", "Neighbours: Hf has 12 B at 2.51 Å and 8 Hf (6 at 3.13 and 2 at 3.47 Å). B has 3 B at 1.81 Å and 6 Hf at 2.51 Å.", "Formation energy: −1.095 eV per atom, from hcp Hf (space group P6_3/mmc) and α-rhombohedral B (space group R-3m).", "Magnetism: no moments. No lower state came from starting with parallel spins.", "Band gap (r²SCAN+rVV10): none, so it is a metal. Its electrons could fill whole bands, but these overlap the next by at least 1.33 eV. The density of states at the Fermi level, averaged over about 0.1 eV, is 0.09 per eV per atom.", "In r²SCAN+rVV10 it is a metal with spin–orbit coupling and without it. The coupling hardly changes the density of states at the Fermi level.", "In r²SCAN+rVV10 the coupling hardly changes the formation energy."]}, "run_times": {"this_calculation": ["r²SCAN+rVV10 single point, 4 runs (3 atoms): from 2 s (1,210 k-points, light settings) to 5 s (1,210 k-points, spin-polarised, light settings) on 4 vCPUs, summing to 14 s.", "r²SCAN+rVV10 relaxation (3 atoms, 1,584 k-points, 5 steps): 11 s on 4 vCPUs (Intel Xeon).", "r²SCAN+rVV10 relaxation (3 atoms, 8,379 k-points, 6 steps): 7 s on 16 vCPUs (AMD EPYC).", "r²SCAN+rVV10 single point with band energies (3 atoms, 1,859 k-points, bands at 500 k-points): 4 s on 4 vCPUs (AMD EPYC).", "r²SCAN+rVV10 single point with density of states (3 atoms, 5,508 k-points): 5 s on 4 vCPUs (AMD EPYC).", "r²SCAN+rVV10+SOC single point with density of states (3 atoms, 5,508 k-points): 12 s on 16 vCPUs (AMD EPYC).", "Together these used 7.3 vCPU-minutes."]}}